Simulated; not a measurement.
{"series": "La in the voids of amorphous equal alloys of Ru", "what_changes": "the other metal", "about": "These values are gathered from the members' own records, and the series may have further members that aren't given here. A pair of members is compared in the methods that have both. The methods disagree on it if two put it in opposite orders, each by more than any stated margin, and it's otherwise too close to tell if one is within that margin. Signs are counted likewise. A percentage is null where the mean size is within the margin. Agreement between methods doesn't show that they're right.", "quantities": [{"quantity": "the mean solution energy of an extra atom that was put into a void, against its element, in eV", "methods_and_checks": ["Plane-wave PAW DFT, on paths that a learned potential proposed, in cells of 100 to 120 atoms that learned potentials quenched. The other methods are single points on them, and PBEsol's and RPBE's are scaled to their own volumes. This missed its check. In 16 scored cases in glasses of metals alone, the main method's mean barrier was on average 48% from the measured activation energy of diffusion (Hahn et al., 1987; Dörner and Mehrer, 1991; Sharma et al., 1994; Faupel et al., 2003; Rigoni et al., 2024), and too low in all, where our mark was 20%. So these single hops' barriers and rates shouldn't be taken for those of long-range diffusion. Changes between guests in one glass were off by a mean of 0.18 eV, or 65% of their measured size, and 8 of the 8 over 0.3 eV had the right sign. Ag's mean barrier in CuZr was 32% over a doubtful measurement that we had set aside beforehand. No solution energy was checked. Sites differ, so in nitrides and carbides a case's mean solution energy has a standard error of about 0.24 eV (34% of its typical size), and its mean barrier one of 0.23 eV (18%). In other hosts those are 0.16 eV (26%) and 0.18 eV (16%)."], "members": [{"member": "amorphous Ru₅₀Ti₅₀", "note": "5 of 6 places gave a value. In 4 of 6 places it took a host atom's site.", "r²SCAN": 1.61, "PBEsol": 1.26, "RPBE": 1.41}, {"member": "amorphous Ru₅₀Zr₅₀", "note": "In 4 of 6 places it took a host atom's site.", "r²SCAN": 1.29, "PBEsol": 1.08, "RPBE": 1.2}, {"member": "amorphous Ru₅₀Ta₅₀", "note": "In 4 of 6 places it took a host atom's site. Its record has doubts on 2 of 6 places.", "r²SCAN": 1.83, "PBEsol": 1.62, "RPBE": 1.68}], "agreement": {"margin": 0.05, "all methods": {"on_each_member's_sign": {"agree": 3, "disagree": 0}, "on_each_pair's_order": {"agree": 3, "disagree": 0}}, "PBEsol against r²SCAN": {"on_each_member's_sign": {"agree": 3, "disagree": 0}, "on_each_pair's_order": {"agree": 3, "disagree": 0}, "mean_difference": -0.257, "mean_absolute_difference_as_percent_of_the_mean_size": 16.3, "mean_absolute_difference_in_changes_between_members_as_percent_of_their_mean_size": 25.9}, "RPBE against r²SCAN": {"on_each_member's_sign": {"agree": 3, "disagree": 0}, "on_each_pair's_order": {"agree": 3, "disagree": 0}, "mean_difference": -0.147, "mean_absolute_difference_as_percent_of_the_mean_size": 9.3, "mean_absolute_difference_in_changes_between_members_as_percent_of_their_mean_size": 20.4}}}, {"quantity": "the mean barrier of the lowest single hop that was found from where it came to rest, in eV", "methods_and_checks": ["Plane-wave PAW DFT, on paths that a learned potential proposed, in cells of 100 to 120 atoms that learned potentials quenched. The other methods are single points on them, and PBEsol's and RPBE's are scaled to their own volumes. This missed its check. In 16 scored cases in glasses of metals alone, the main method's mean barrier was on average 48% from the measured activation energy of diffusion (Hahn et al., 1987; Dörner and Mehrer, 1991; Sharma et al., 1994; Faupel et al., 2003; Rigoni et al., 2024), and too low in all, where our mark was 20%. So these single hops' barriers and rates shouldn't be taken for those of long-range diffusion. Changes between guests in one glass were off by a mean of 0.18 eV, or 65% of their measured size, and 8 of the 8 over 0.3 eV had the right sign. Ag's mean barrier in CuZr was 32% over a doubtful measurement that we had set aside beforehand. No solution energy was checked. Sites differ, so in nitrides and carbides a case's mean solution energy has a standard error of about 0.24 eV (34% of its typical size), and its mean barrier one of 0.23 eV (18%). In other hosts those are 0.16 eV (26%) and 0.18 eV (16%)."], "members": [{"member": "amorphous Ru₅₀Ti₅₀", "note": "5 of 6 places gave a value. In 4 of 6 places it took a host atom's site.", "r²SCAN": 1.22, "PBEsol": 1.28, "RPBE": 1.18}, {"member": "amorphous Ru₅₀Zr₅₀", "note": "In 4 of 6 places it took a host atom's site.", "r²SCAN": 1.34, "PBEsol": 1.41, "RPBE": 1.33}, {"member": "amorphous Ru₅₀Ta₅₀", "note": "In 4 of 6 places it took a host atom's site. Its record has doubts on 2 of 6 places.", "r²SCAN": 1.87, "PBEsol": 1.87, "RPBE": 1.77}], "agreement": {"margin": 0.05, "all methods": {"on_each_member's_sign": {"agree": 3, "disagree": 0}, "on_each_pair's_order": {"agree": 3, "disagree": 0}}, "PBEsol against r²SCAN": {"on_each_member's_sign": {"agree": 3, "disagree": 0}, "on_each_pair's_order": {"agree": 3, "disagree": 0}, "mean_difference": 0.0433, "mean_absolute_difference_as_percent_of_the_mean_size": 2.9, "mean_absolute_difference_in_changes_between_members_as_percent_of_their_mean_size": 10.8}, "RPBE against r²SCAN": {"on_each_member's_sign": {"agree": 3, "disagree": 0}, "on_each_pair's_order": {"agree": 3, "disagree": 0}, "mean_difference": -0.05, "mean_absolute_difference_as_percent_of_the_mean_size": 3.4, "mean_absolute_difference_in_changes_between_members_as_percent_of_their_mean_size": 13.8}}}, {"quantity": "the mean energy at that hop's top, against the guest's element, in eV", "methods_and_checks": ["Plane-wave PAW DFT, on paths that a learned potential proposed, in cells of 100 to 120 atoms that learned potentials quenched. The other methods are single points on them, and PBEsol's and RPBE's are scaled to their own volumes. This missed its check. In 16 scored cases in glasses of metals alone, the main method's mean barrier was on average 48% from the measured activation energy of diffusion (Hahn et al., 1987; Dörner and Mehrer, 1991; Sharma et al., 1994; Faupel et al., 2003; Rigoni et al., 2024), and too low in all, where our mark was 20%. So these single hops' barriers and rates shouldn't be taken for those of long-range diffusion. Changes between guests in one glass were off by a mean of 0.18 eV, or 65% of their measured size, and 8 of the 8 over 0.3 eV had the right sign. Ag's mean barrier in CuZr was 32% over a doubtful measurement that we had set aside beforehand. No solution energy was checked. Sites differ, so in nitrides and carbides a case's mean solution energy has a standard error of about 0.24 eV (34% of its typical size), and its mean barrier one of 0.23 eV (18%). In other hosts those are 0.16 eV (26%) and 0.18 eV (16%)."], "members": [{"member": "amorphous Ru₅₀Ti₅₀", "note": "5 of 6 places gave a value. In 4 of 6 places it took a host atom's site.", "r²SCAN": 2.83, "PBEsol": 2.54, "RPBE": 2.58}, {"member": "amorphous Ru₅₀Zr₅₀", "note": "In 4 of 6 places it took a host atom's site.", "r²SCAN": 2.63, "PBEsol": 2.49, "RPBE": 2.53}, {"member": "amorphous Ru₅₀Ta₅₀", "note": "In 4 of 6 places it took a host atom's site. Its record has doubts on 2 of 6 places.", "r²SCAN": 3.7, "PBEsol": 3.48, "RPBE": 3.45}], "agreement": {"margin": 0.05, "all methods": {"on_each_member's_sign": {"agree": 3, "disagree": 0}, "on_each_pair's_order": {"agree": 2, "disagree": 0, "too_close_to_tell": 1}}, "PBEsol against r²SCAN": {"on_each_member's_sign": {"agree": 3, "disagree": 0}, "on_each_pair's_order": {"agree": 2, "disagree": 0, "too_close_to_tell": 1}, "mean_difference": -0.217, "mean_absolute_difference_as_percent_of_the_mean_size": 7.1, "mean_absolute_difference_in_changes_between_members_as_percent_of_their_mean_size": 14.0}, "RPBE against r²SCAN": {"on_each_member's_sign": {"agree": 3, "disagree": 0}, "on_each_pair's_order": {"agree": 2, "disagree": 0, "too_close_to_tell": 1}, "mean_difference": -0.2, "mean_absolute_difference_as_percent_of_the_mean_size": 6.6, "mean_absolute_difference_in_changes_between_members_as_percent_of_their_mean_size": 14.0}}}]}